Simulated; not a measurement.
{"formula": "YCo2RhB2", "space_group": "Cmmm", "property": "relaxed structure and formation energy", "method": {"name": "r²SCAN", "program": "dft", "known_error": "On magnetic metals in our tests, it missed measured formation enthalpies by 0.08 eV per atom and volumes by 2% on average. Its competing phases and elements may have used any of our builds. Put on one zero, their energies agreed within 0.13 meV per atom in nine of ten, but about one magnetic run in fifty ended in another state."}, "notes": ["A learned potential took the relaxation's first steps, and DFT finished it. No distortion of lower symmetry was looked for, except any that an order of spins or orbitals brings, so the crystal may be unstable against one.", "The hull is built from a list of measured and predicted phases of these elements, in the same method. Most of those were relaxed by a learned potential and then loosely by DFT, which in a few left the potential's cell as it was.", "In our tests the cohesive energies of 22 transition metals missed by 0.4 eV per atom on average, and a compound carries its elements' errors in proportion.", "The states at the Fermi level are averaged over about 0.1 eV.", "Our list of phases has no other structure of this formula, so none was compared.", "r²SCAN puts the magnetic metals Cr, Fe and Co too low in energy beside many of their compounds, so one that has been made can seem unstable, most of all where that element is among its competing phases. In our tests, the formation energies of CoSb, Co₂P, Zr₂Co, HfCo₂, FeGe, FeSi and Cr₃Si lay about 0.1 to 0.2 eV per atom above measured ones, but those of Pt's alloys with Cr or Fe (CrPt₃, FePt, FePt₃ and Fe₃Pt) lay about as far below.", "r²SCAN can give a metal moments that are too large, or that the real one lacks, and can choose the wrong order."], "structure": {"cell": {"a": 5.08, "b": 9.074, "c": 3.004}, "sites": [["Y", "2a", 0, 0, 0], ["Co", "4f", 0.25, 0.25, 0.5], ["Rh", "2c", 0.5, 0, 0.5], ["B", "4i", 0, 0.3207, 0]], "relaxed_in": "r²SCAN", "before_relaxation": {"source": "a calculated one, made by putting other elements into a structure from the Materials Project or the Crystallography Open Database and relaxing it with the learned potential PET-OMat", "space_group": "Cmmm", "cell": {"a": 5.031, "b": 9.044, "c": 3.073}, "sites": [["Y", "2a", 0, 0, 0], ["Co", "4f", 0.25, 0.25, 0.5], ["Rh", "2c", 0.5, 0, 0.5], ["B", "4i", 0, 0.3188, 0]]}}, "values": {"formation_energy_eV_per_atom": -0.528, "energy_above_hull_meV_per_atom": 31, "cohesive_energy_eV_per_atom": 5.76, "band_gap_eV": 0.0, "states_at_fermi_level_per_eV_per_atom": 0.26, "unenhanced_sommerfeld_coefficient_mJ_per_K2_per_mol_of_atoms": 0.61, "density_g_per_cm3": 7.95, "volume_Å3_per_atom": 11.54, "magnetic_order": "antiferromagnetic", "kind_of_order_is_decided_in_this_method": true, "net_moment_μB_per_formula_unit": 0.0, "dimensions_of_bonding": 3, "is_polar": false, "nearest_neighbours_Å": {"Co–B": 2.07, "Rh–B": 2.21, "Y–B": 2.91}, "neighbours": {"Y": "6 B (2 at 2.91 and 4 at 3.02 Å), 4 Rh at 2.95 Å, 8 Co at 3.00 Å and 2 Y at 3.00 Å", "Co": "4 B at 2.07 Å, 2 Co at 2.54 Å, 2 Rh at 2.60 Å and 4 Y at 3.00 Å", "Rh": "4 B at 2.21 Å, 4 Co at 2.60 Å, 4 Y at 2.95 Å and 2 Rh at 3.00 Å", "B": "4 Co at 2.07 Å, 2 Rh at 2.21 Å and 3 Y (1 at 2.91 and 2 at 3.02 Å) [BCo₄Rh₂Y₃ tricapped trigonal prism]"}, "lowest_mixture_of_other_formulas": [{"formula": "YCo2B2", "space_group": "I4/mmm", "share_of_atoms": 0.417, "formation_energy_eV_per_atom": -0.526, "structure_is_from": "the Materials Project"}, {"formula": "YRh3B", "space_group": "Pm-3m", "share_of_atoms": 0.278, "formation_energy_eV_per_atom": -0.828, "structure_is_from": "the Materials Project"}, {"formula": "YCo4B4", "space_group": "P4_2/n", "share_of_atoms": 0.25, "formation_energy_eV_per_atom": -0.441, "structure_is_by_analogy": true}, {"formula": "Co", "share_of_atoms": 0.056}], "energy_above_that_mixture_meV_per_atom": 31}, "notes_on_the_results": {"notes": ["The formation energy is relative to hcp Y (ferromagnetic in r²SCAN, unlike the real metal; the moments lower that metal by about 40 meV per Y atom), ferromagnetic fcc Co (lower in r²SCAN than its usual form), fcc Rh and α-rhombohedral B.", "Its electrons could fill whole bands, but these overlap the next by at least 1.02 eV."]}, "run_times": {"relaxation_and_ground_state": ["r²SCAN single point, 7 runs (6 atoms): from 8 s (120 k-points, spin-polarised) to 29 s (1,400 k-points, spin-polarised) on 4 vCPUs (AMD EPYC), summing to 1.7 min.", "r²SCAN single point, 4 runs (12 atoms, spin-polarised): from 11 s (324 k-points, light settings) to 22 s (616 k-points) on 16 vCPUs (AMD EPYC), summing to 64 s.", "r²SCAN relaxation, 2 runs (spin-polarised): 15 s (6 atoms, 540 k-points, 8 steps) and 28 s (12 atoms, 616 k-points, 5 steps) on 16 vCPUs (AMD EPYC).", "r²SCAN single point, 4 runs (12 atoms, 384 k-points, spin-polarised, light settings): 29 to 44 s each on 16 vCPUs (AMD EPYC), summing to 2.5 min.", "r²SCAN single point with band energies (12 atoms, 616 k-points, bands at 285 k-points, spin-polarised): 27 s on 16 vCPUs (AMD EPYC).", "Together these used 82 vCPU-minutes."]}}